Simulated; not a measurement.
{"material": "amorphous SiO₂/largely crystalline HfO₂ with an oxide layer of 75% Dy and 25% La", "family": "dipole layers between amorphous silica and largely crystalline hafnia", "design": {"dopant": "La", "codopant": "Dy", "share": 75}, "added_cations_1e14_per_cm2": {"Dy": 5.44, "La": 1.81}, "method": "Learned potentials made this structure. NEP89 quenched the two films, and PET-MAD relaxed them, and then, with every mass set to 25 u, melted the middle of the stack at 5000 K, held it at 3200 K for 4.5 ps, cooled it to 1400 K in 9 ps and then to 100 K, and relaxed it. r²SCAN in our DFT code at 500 eV (PAW, Γ point, dipole correction) then relaxed it for up to 12 steps, towards 0.12 eV/Å. Atoms tagged 0 stayed where the potentials put them, and those tagged 2 moved as one body. The undoped stacks' and crystalline oxides' values were calculated beforehand in our DFT code, with the same PAW files. A threshold shift is the vacuum step of a blank, which is the same stack with a layer of HfO₂, less this stack's. The learned potential is poor for open 4f shells, so it melted Y in place of Dy, and only the DFT relaxation tells the two apart. There Dy is trivalent, with its 4f electrons held in the core, so their levels are left out of the gap.", "check_against_measurements": "This method missed its check: for six elements, differences between mean shifts were 0.32 V off, where 0.25 was allowed and predicting no change gives 0.44. That supports a large change's direction, and not its size. The other quantities are unchecked. Measured with Dy alone, in other stacks: about −0.25 V from a 1 nm cap, of which an unknown share reached the interface (Van Elshocht et al., Journal of Vacuum Science and Technology B 27, 209, 2009).", "limits": "There is no silicon channel, gate metal or fixed charge, and the layer was put at the interface by hand. The potentials have no explicit long-range electrostatics. PET-MAD's energies favour large dipoles more than r²SCAN's do, so it probably exaggerates differences between layers. The slab's free faces can set its gap. The melt's height is fixed by an assumed volume for each oxide, which the added thickness mostly repeats.", "note": "This is one small glass. Its step scatters from glass to glass by 0.6 to 1.2 V, depending on the layer, so only the mean of many is a prediction. A state's shares are as our DFT code divides it among the atoms, and another division would give other shares.", "caution": "Some of these results are doubtful; see the notes after them.", "zero_of_the_shifts": "The blank only adds HfO₂ to HfO₂, which should shift nothing, yet its vacuum step lies 0.26 ± 0.05 V from that of the stack with no layer, for an unknown cause. So the zero of these shifts is unsure by about that much, and those from the blank were mostly more negative than the measured ones.", "threshold_shift_of_all_cells_V": {"mean": -0.403, "standard_error": 0.076, "cells": 128, "mean_from_the_stack_with_no_layer": -0.138}, "r2SCAN": {"vacuum_step_hafnia_less_silica_eV": -0.579, "slab_gap_eV": 4.355, "highest_filled_state_shares": {"O": 0.95, "Si": 0.0, "Hf": 0.05, "Dy": 0.0, "La": 0.0}, "lowest_empty_state_shares": {"O": 0.6, "Si": 0.06, "Hf": 0.11, "Dy": 0.21, "La": 0.02}, "threshold_shift_V": -1.348, "largest_force_left_eV_per_angstrom": 0.206, "dopants": {"Dy": {"effective_coordination_number": 5.59, "oxygen_bond_angstrom": 2.273, "share_of_its_oxygens_on_Si": 0.37, "share_of_its_oxygens_on_Hf": 0.7}, "La": {"effective_coordination_number": 5.56, "oxygen_bond_angstrom": 2.454, "share_of_its_oxygens_on_Si": 0.58, "share_of_its_oxygens_on_Hf": 0.42}}, "Si_O_Si_bridges": 42, "oxygens_on_one_Si": 12, "O_O_bonds": 0}, "structure_from_the_learned_potentials": {"cell_angstrom": [10.5, 10.5, 29.0], "elements": "O O O O Si O O Si Si Si O O Si O O O O Si Si O O O O O Si Si O Si O O O O O Si Si Si O Si Si Si Si O O O O O O Si O O O O O O O O O O Si Si Si O O Si O O Si O O O Si O O O O O Hf O O Hf O O O O Hf O O O O O O O Hf O Hf O Hf O O Hf O O Hf Hf Hf Hf O Hf Hf O O Hf O O Hf O O O O O O Hf Hf O Hf O O O O O Hf Hf Hf O O Hf O Hf O O Hf O O O O O O Dy O O La Dy La O Dy O Dy Dy O O O O O Dy", "tags": "10110100000110001001000101100101011111111000110110010101111011101001000121111222212212211111221112221112111221121212212121112112121222221221122211111111111111111111", "positions_angstrom": [[8.413, 7.25, 14.49], [8.428, 9.501, 7.4], [1.263, 2.656, 9.555], [1.284, 5.44, 15.709], [6.46, 1.243, 5.924], [7.667, 6.947, 11.932], [7.334, 5.438, 5.641], [0.918, 10.482, 6.438], [5.293, 10.36, 8.168], [8.407, 6.592, 6.099], [3.147, 2.494, 6.007], [6.804, 3.376, 11.917], [7.646, 8.492, 11.354], [2.041, 4.934, 5.977], [6.105, 4.55, 7.89], [6.341, 0.931, 7.516], [5.058, 10.355, 9.756], [0.314, 2.493, 8.251], [7.405, 8.448, 8.096], [1.588, 9.964, 10.239], [0.814, 1.424, 7.16], [8.409, 8.034, 5.268], [5.873, 8.886, 7.707], [4.55, 5.209, 10.147], [0.693, 5.272, 6.845], [4.398, 7.379, 13.93], [4.645, 7.79, 10.181], [3.574, 0.929, 6.052], [9.287, 2.164, 8.644], [5.286, 2.784, 9.768], [3.861, 0.274, 7.528], [6.195, 9.137, 11.826], [2.281, 0.068, 5.54], [0.454, 9.458, 9.24], [2.855, 5.584, 16.098], [7.443, 6.458, 13.473], [5.931, 6.882, 13.904], [0.884, 6.345, 9.652], [9.011, 1.37, 10.018], [7.316, 3.272, 13.478], [4.84, 9.235, 10.933], [7.872, 6.982, 7.591], [10.147, 10.115, 5.489], [5.003, 0.852, 5.254], [8.79, 9.394, 12.035], [0.175, 7.856, 9.811], [0.218, 3.897, 7.509], [6.178, 2.17, 11.031], [3.549, 9.534, 11.815], [9.927, 5.966, 6.074], [1.153, 6.205, 8.072], [3.792, 6.805, 12.462], [7.592, 0.254, 5.263], [3.664, 6.603, 15.14], [3.555, 4.084, 8.017], [7.45, 1.298, 10.428], [2.285, 6.611, 10.464], [5.202, 1.355, 12.029], [0.534, 3.456, 10.857], [6.264, 4.364, 6.259], [3.889, 6.519, 10.826], [9.676, 10.414, 9.646], [0.195, 5.0, 10.298], [4.898, 4.13, 8.931], [9.789, 2.356, 11.107], [6.743, 2.852, 5.809], [3.355, 4.049, 6.392], [1.568, 3.336, 12.038], [0.94, 9.397, 7.642], [4.732, 4.597, 5.703], [8.635, 9.6, 5.791], [7.594, 8.462, 9.714], [4.723, 9.48, 21.931], [6.026, 9.561, 17.658], [6.305, 6.978, 16.725], [3.42, 2.347, 18.036], [9.984, 4.28, 18.612], [7.492, 0.734, 23.69], [2.194, 9.479, 21.725], [0.952, 2.481, 23.313], [7.491, 7.737, 23.702], [4.032, 0.707, 16.094], [7.491, 4.23, 23.697], [5.048, 4.235, 23.739], [4.697, 0.744, 18.117], [5.048, 7.729, 23.742], [4.727, 2.483, 21.926], [3.377, 9.592, 18.066], [8.673, 7.754, 20.084], [8.606, 4.21, 20.151], [3.434, 4.249, 20.084], [9.528, 7.845, 16.43], [6.197, 2.481, 23.319], [9.97, 9.48, 21.934], [7.539, 8.479, 16.224], [6.265, 4.379, 19.025], [7.267, 2.44, 19.439], [5.05, 0.733, 23.742], [7.443, 5.99, 21.742], [6.195, 9.48, 23.323], [0.881, 2.945, 17.793], [0.615, 6.153, 18.523], [9.803, 7.668, 18.385], [0.946, 5.981, 23.315], [2.15, 2.561, 19.583], [2.189, 9.674, 19.643], [0.893, 4.191, 20.029], [3.608, 7.731, 22.21], [6.191, 5.982, 23.323], [6.169, 2.157, 17.651], [7.401, 10.001, 14.909], [8.856, 7.733, 22.224], [6.127, 7.651, 19.596], [7.441, 9.482, 21.738], [7.271, 5.957, 19.652], [4.726, 5.983, 21.923], [10.304, 4.235, 23.744], [8.58, 0.703, 19.968], [2.245, 7.734, 23.689], [6.07, 0.715, 19.724], [9.972, 5.985, 21.93], [2.28, 5.803, 19.622], [7.2, 9.546, 19.548], [3.466, 0.784, 20.073], [3.612, 4.232, 22.207], [3.107, 7.683, 19.989], [3.068, 1.23, 13.915], [2.198, 2.484, 21.725], [0.953, 0.619, 16.07], [2.245, 4.228, 23.682], [0.12, 6.928, 14.883], [3.613, 0.731, 22.208], [8.859, 4.233, 22.222], [10.305, 0.733, 23.742], [9.974, 2.485, 21.93], [0.95, 9.479, 23.314], [0.604, 9.103, 18.618], [8.862, 0.732, 22.219], [2.245, 0.729, 23.678], [8.776, 2.653, 18.09], [2.245, 10.07, 14.946], [2.195, 5.988, 21.729], [10.302, 7.729, 23.746], [7.447, 2.487, 21.736], [8.483, 2.168, 13.625], [8.479, 9.395, 17.946], [0.372, 6.981, 12.991], [2.39, 2.39, 16.144], [3.639, 4.174, 15.896], [0.985, 0.897, 19.623], [2.718, 1.311, 11.67], [1.457, 8.481, 11.974], [5.909, 4.152, 16.622], [7.68, 4.862, 13.803], [10.048, 0.742, 18.071], [6.156, 2.822, 14.553], [5.311, 0.658, 14.277], [9.213, 0.175, 13.681], [4.168, 8.948, 14.309], [8.603, 5.836, 18.138], [1.464, 8.281, 15.225], [0.974, 10.187, 13.294], [3.191, 6.038, 17.659], [4.659, 7.812, 17.966]]}, "structure_after_r2SCAN": {"cell_angstrom": [10.5, 10.5, 29.0], "elements": "O O O O Si O O Si Si Si O O Si O O O O Si Si O O O O O Si Si O Si O O O O O Si Si Si O Si Si Si Si O O O O O O Si O O O O O O O O O O Si Si Si O O Si O O Si O O O Si O O O O O Hf O O Hf O O O O Hf O O O O O O O Hf O Hf O Hf O O Hf O O Hf Hf Hf Hf O Hf Hf O O Hf O O Hf O O O O O O Hf Hf O Hf O O O O O Hf Hf Hf O O Hf O Hf O O Hf O O O O O O Dy O O La Dy La O Dy O Dy Dy O O O O O Dy", "tags": "10110100000110001001000101100101011111111000110110010101111011101001000121111222212212211111221112221112111221121212212121112112121222221221122211111111111111111111", "positions_angstrom": [[8.783, 7.127, 14.326], [8.428, 9.501, 7.4], [1.304, 2.615, 9.527], [1.69, 5.522, 15.642], [6.46, 1.243, 5.924], [7.863, 6.939, 11.807], [7.334, 5.438, 5.641], [0.918, 10.482, 6.438], [5.293, 10.36, 8.168], [8.407, 6.592, 6.099], [3.147, 2.494, 6.007], [6.844, 3.425, 11.759], [7.771, 8.49, 11.308], [2.041, 4.934, 5.977], [6.105, 4.55, 7.89], [6.341, 0.931, 7.516], [5.064, 10.326, 9.759], [0.314, 2.493, 8.251], [7.405, 8.448, 8.096], [1.711, 9.923, 10.203], [0.814, 1.424, 7.16], [8.409, 8.034, 5.268], [5.873, 8.886, 7.707], [4.609, 5.174, 10.156], [0.693, 5.272, 6.845], [4.725, 7.338, 13.855], [4.773, 7.759, 10.189], [3.574, 0.929, 6.052], [9.287, 2.164, 8.644], [5.286, 2.742, 9.698], [3.861, 0.274, 7.528], [6.324, 9.138, 11.822], [2.281, 0.068, 5.54], [0.538, 9.44, 9.245], [3.288, 5.488, 15.954], [7.74, 6.386, 13.336], [6.233, 6.781, 13.786], [0.955, 6.324, 9.671], [9.072, 1.348, 10.006], [7.41, 3.289, 13.302], [4.937, 9.2, 10.95], [7.872, 6.982, 7.591], [10.147, 10.115, 5.489], [5.003, 0.852, 5.254], [8.961, 9.367, 11.937], [0.252, 7.841, 9.811], [0.218, 3.897, 7.509], [6.244, 2.17, 10.93], [3.637, 9.448, 11.849], [9.927, 5.966, 6.074], [1.153, 6.205, 8.072], [3.999, 6.733, 12.457], [7.592, 0.254, 5.263], [4.036, 6.668, 15.147], [3.555, 4.084, 8.017], [7.505, 1.265, 10.369], [2.397, 6.614, 10.432], [5.337, 1.32, 11.94], [0.62, 3.413, 10.849], [6.264, 4.364, 6.259], [3.995, 6.5, 10.83], [9.776, 10.418, 9.635], [0.303, 4.946, 10.276], [4.898, 4.13, 8.931], [9.863, 2.321, 11.099], [6.743, 2.852, 5.809], [3.355, 4.049, 6.392], [1.671, 3.255, 12.009], [0.94, 9.397, 7.642], [4.732, 4.597, 5.703], [8.635, 9.6, 5.791], [7.641, 8.502, 9.688], [5.615, 9.34, 21.706], [6.802, 9.404, 17.515], [7.0, 6.861, 16.568], [4.377, 2.366, 17.825], [10.84, 4.141, 18.367], [8.384, 0.593, 23.466], [3.086, 9.338, 21.5], [1.844, 2.34, 23.088], [8.384, 7.596, 23.478], [4.986, 0.778, 15.969], [8.384, 4.088, 23.472], [5.94, 4.094, 23.515], [5.562, 0.602, 17.959], [5.94, 7.588, 23.517], [5.619, 2.342, 21.701], [4.182, 9.481, 17.825], [9.545, 7.604, 19.834], [9.496, 4.102, 19.919], [4.285, 4.124, 19.871], [10.244, 7.811, 16.095], [7.089, 2.34, 23.095], [10.862, 9.339, 21.709], [8.178, 8.386, 16.078], [7.098, 4.222, 18.92], [8.15, 2.306, 19.246], [5.942, 0.592, 23.517], [8.335, 5.848, 21.517], [7.087, 9.34, 23.098], [1.742, 2.754, 17.596], [1.411, 6.052, 18.403], [10.592, 7.53, 18.069], [1.839, 5.84, 23.091], [3.025, 2.435, 19.353], [3.015, 9.529, 19.414], [1.744, 4.024, 19.798], [4.501, 7.59, 21.986], [7.083, 5.841, 23.098], [7.054, 1.998, 17.512], [7.884, 9.889, 14.761], [9.748, 7.592, 22.0], [6.968, 7.498, 19.401], [8.334, 9.342, 21.513], [8.14, 5.821, 19.426], [5.618, 5.842, 21.698], [11.196, 4.094, 23.519], [9.459, 0.538, 19.781], [3.137, 7.593, 23.464], [6.945, 0.568, 19.568], [10.864, 5.844, 21.705], [3.079, 5.66, 19.446], [8.038, 9.39, 19.379], [4.336, 0.653, 19.824], [4.504, 4.091, 21.983], [3.964, 7.544, 19.756], [3.484, 1.092, 13.87], [3.09, 2.343, 21.5], [1.7, 0.302, 15.989], [3.137, 4.087, 23.457], [0.445, 6.702, 14.493], [4.506, 0.59, 21.983], [9.752, 4.092, 21.998], [11.197, 0.592, 23.518], [10.866, 2.344, 21.705], [1.842, 9.338, 23.09], [1.422, 8.925, 18.417], [9.754, 0.591, 21.995], [3.137, 0.588, 23.454], [9.66, 2.49, 17.916], [2.62, 9.905, 14.51], [3.088, 5.847, 21.504], [11.195, 7.588, 23.522], [8.339, 2.346, 21.511], [8.411, 2.015, 13.381], [9.267, 9.261, 17.741], [0.409, 6.64, 12.58], [3.165, 2.102, 15.959], [3.936, 4.08, 15.548], [1.867, 0.751, 19.414], [2.863, 1.261, 11.581], [1.5, 8.383, 11.928], [6.133, 3.878, 16.699], [8.028, 4.793, 13.552], [10.871, 0.564, 17.924], [6.309, 2.909, 14.428], [5.874, 0.547, 14.078], [9.486, 0.212, 13.476], [4.593, 8.923, 14.222], [9.44, 5.7, 17.869], [1.799, 8.097, 14.183], [1.203, 10.369, 13.063], [3.914, 5.773, 17.483], [5.406, 7.652, 17.819]]}, "notes_on_the_results": {"known_limit": "Where our DFT code holds a lanthanide's 4f shell in the core, it uses pslibrary's PAW files with an added f projector. That projector was set by agreement with VASP, so a repeat in VASP isn't wholly independent. "}, "run_times": ["melt and quench of 2 cells with the learned potential PET-MAD, 64 runs (164 atoms): 2,496 to 7,906 s each on 4 vCPUs (AMD EPYC, Intel Xeon).", "r²SCAN relaxation in our DFT code, 128 runs (164 atoms): 144 to 1,318 s each on 16 vCPUs (AMD EPYC, Intel Xeon).", "HSE06 single point in our DFT code, 4 runs (164 atoms): 440 to 667 s each on 16 vCPUs (AMD EPYC)."]}